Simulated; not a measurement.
{"formula": "Ba6Au3Bi", "space_group": "P2_1/m", "property": "Bader charges", "method": {"name": "r²SCAN, with Bader's analysis of the density", "program": "our DFT code", "known_error": "In our tests on over 100 crystals, our DFT code's and VASP's mean charges of an element differed by 0.01 e in the median, and by about 0.3 e at most, in perchlorates, where our DFT code's match a calculation with all the electrons."}, "notes": ["Sites are numbered by element in the order of the structure's list, and are given only where an element's atoms differ by 0.05 e or more.", "A Bader charge is not an oxidation state: in a salt it's usually smaller, and in an alloy it also counts how the atoms share the space.", "Our own script averages the atoms' charges, and gives any maximum of the density on a bond between two like atoms of a non-metal or metalloid to those atoms.", "Electrons between the atoms, as in an electride, count as an atom's unless the density has a maximum there.", "The values leave out spin–orbit coupling."], "values": {"mean_charges_e": {"Ba": 1.12, "Au": -1.62, "Bi": -1.85}, "charges_of_unlike_sites_e": {"Ba1": 1.03, "Ba2": 1.11, "Ba3": 1.2, "Ba4": 1.14, "Ba5": 1.09, "Ba6": 1.16, "Au1": -1.58, "Au2": -1.61, "Au3": -1.68}, "mean_basin_volumes_Å3": {"Ba": 36.0, "Au": 51.0, "Bi": 61.3}}, "structure": {"cell": {"a": 13.397, "b": 4.87, "c": 13.861, "beta": 107.91}, "sites": [["Ba", "2e", 0.0249, 0.25, 0.3898], ["Ba", "2e", 0.1052, 0.25, 0.9402], ["Ba", "2e", 0.3775, 0.25, 0.5404], ["Ba", "2e", 0.579, 0.25, 0.9035], ["Ba", "2e", 0.6989, 0.25, 0.2414], ["Ba", "2e", 0.7698, 0.25, 0.7304], ["Au", "2e", 0.0598, 0.25, 0.1658], ["Au", "2e", 0.3449, 0.25, 0.9231], ["Au", "2e", 0.8171, 0.25, 0.4977], ["Bi", "2e", 0.4484, 0.25, 0.306]], "relaxed_in": "r²SCAN", "starting_structure": "a calculated one from the Alexandria database"}, "ground_state": {"method": "r²SCAN", "program": "our DFT code", "energy_above_hull_meV_per_atom": 41, "magnetic_order": "none"}, "run_times": {"this_property": ["Our DFT code, r²SCAN single point with Bader charges (20 atoms, 100 k-points): 24 s on 16 vCPUs (AMD EPYC)."]}}